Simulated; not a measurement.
{"formula": "NH4Zn4(NH3)(PO4)3", "space_group": "P-1", "property": "electric field gradients and quadrupole couplings", "method": {"name": "r²SCAN", "program": "dft", "known_error": "In our tests on 74 crystals, 83 quadrupole couplings of various elements lay typically 10% from the measured ones, and within 25% four times in five, though small ones can be far off."}, "notes": ["The gradients are for atoms at rest. Vzz is the tensor's principal value of largest size. A coupling is the size of eQVzz/h, for the isotope's tabulated quadrupole moment Q (Stone, IAEA, INDC(NDS)-0833, 2021). A site's number counts its element's sites in the structure's order.", "Our tests had no ²H, and no ¹⁴N in a molecule. Where water or a CH₃, NH₃ or NH₄ group turns, a measured coupling is an average, and can be far smaller.", "The remaining notes are on the crystal's structure and ground state.", "The gap in r²SCAN is typically 20 to 30% too narrow, by our tests."], "caution": "Some of these results are doubtful; see the notes after them.", "values": {"sites": {"Zn1": {"Vzz_1e21_V_per_m2": -5.33, "asymmetry": 0.75, "isotope": "67Zn", "quadrupole_coupling_size_MHz": 15.7, "highest_NQR_line_MHz": 4.33}, "Zn2": {"Vzz_1e21_V_per_m2": 2.95, "asymmetry": 0.67, "isotope": "67Zn", "quadrupole_coupling_size_MHz": 8.7, "highest_NQR_line_MHz": 2.43}, "Zn3": {"Vzz_1e21_V_per_m2": -3.77, "asymmetry": 0.34, "isotope": "67Zn", "quadrupole_coupling_size_MHz": 11.1, "highest_NQR_line_MHz": 3.27}, "Zn4": {"Vzz_1e21_V_per_m2": -4.25, "asymmetry": 0.92, "isotope": "67Zn", "quadrupole_coupling_size_MHz": 12.5, "highest_NQR_line_MHz": 3.36}, "P1": {"Vzz_1e21_V_per_m2": 1.92, "asymmetry": 0.34}, "P2": {"Vzz_1e21_V_per_m2": 1.58, "asymmetry": 0.26}, "P3": {"Vzz_1e21_V_per_m2": 2.36, "asymmetry": 0.64}, "O1": {"Vzz_1e21_V_per_m2": -8.83, "asymmetry": 0.96, "isotope": "17O", "quadrupole_coupling_size_MHz": 5.46, "highest_NQR_line_MHz": 1.46}, "O2": {"Vzz_1e21_V_per_m2": 9.17, "asymmetry": 0.39, "isotope": "17O", "quadrupole_coupling_size_MHz": 5.68, "highest_NQR_line_MHz": 1.66}, "O3": {"Vzz_1e21_V_per_m2": 9.43, "asymmetry": 0.33, "isotope": "17O", "quadrupole_coupling_size_MHz": 5.84, "highest_NQR_line_MHz": 1.72}, "O4": {"Vzz_1e21_V_per_m2": 10.2, "asymmetry": 0.21, "isotope": "17O", "quadrupole_coupling_size_MHz": 6.33, "highest_NQR_line_MHz": 1.88}, "O5": {"Vzz_1e21_V_per_m2": 9.14, "asymmetry": 0.84, "isotope": "17O", "quadrupole_coupling_size_MHz": 5.66, "highest_NQR_line_MHz": 1.54}, "O6": {"Vzz_1e21_V_per_m2": 8.67, "asymmetry": 0.42, "isotope": "17O", "quadrupole_coupling_size_MHz": 5.37, "highest_NQR_line_MHz": 1.56}, "O7": {"Vzz_1e21_V_per_m2": 9.68, "asymmetry": 0.42, "isotope": "17O", "quadrupole_coupling_size_MHz": 5.99, "highest_NQR_line_MHz": 1.74}, "O8": {"Vzz_1e21_V_per_m2": 8.76, "asymmetry": 0.55, "isotope": "17O", "quadrupole_coupling_size_MHz": 5.43, "highest_NQR_line_MHz": 1.55}, "O9": {"Vzz_1e21_V_per_m2": 9.62, "asymmetry": 0.29, "isotope": "17O", "quadrupole_coupling_size_MHz": 5.95, "highest_NQR_line_MHz": 1.76}, "O10": {"Vzz_1e21_V_per_m2": 8.92, "asymmetry": 0.89, "isotope": "17O", "quadrupole_coupling_size_MHz": 5.52, "highest_NQR_line_MHz": 1.48}, "O11": {"Vzz_1e21_V_per_m2": 9.39, "asymmetry": 0.47, "isotope": "17O", "quadrupole_coupling_size_MHz": 5.81, "highest_NQR_line_MHz": 1.68}, "O12": {"Vzz_1e21_V_per_m2": 9.39, "asymmetry": 0.35, "isotope": "17O", "quadrupole_coupling_size_MHz": 5.81, "highest_NQR_line_MHz": 1.7}, "N1": {"Vzz_1e21_V_per_m2": -1.17, "asymmetry": 0.38, "Vzz_axis": "towards a neighbouring H", "isotope": "14N", "quadrupole_coupling_size_MHz": 0.577, "highest_NQR_line_MHz": 0.488}, "N2": {"Vzz_1e21_V_per_m2": -4.57, "asymmetry": 0.06, "Vzz_axis": "at 68° to the line to its nearest atom, an H", "isotope": "14N", "quadrupole_coupling_size_MHz": 2.26, "highest_NQR_line_MHz": 1.73}, "H1": {"Vzz_1e21_V_per_m2": 3.05, "asymmetry": 0.02, "isotope": "2H", "quadrupole_coupling_size_MHz": 0.211, "highest_NQR_line_MHz": 0.159}, "H2": {"Vzz_1e21_V_per_m2": 3.17, "asymmetry": 0.01, "isotope": "2H", "quadrupole_coupling_size_MHz": 0.219, "highest_NQR_line_MHz": 0.165}, "H3": {"Vzz_1e21_V_per_m2": 3.18, "asymmetry": 0.02, "isotope": "2H", "quadrupole_coupling_size_MHz": 0.22, "highest_NQR_line_MHz": 0.166}, "H4": {"Vzz_1e21_V_per_m2": 2.45, "asymmetry": 0.02, "isotope": "2H", "quadrupole_coupling_size_MHz": 0.17, "highest_NQR_line_MHz": 0.128}, "H5": {"Vzz_1e21_V_per_m2": 3.27, "asymmetry": 0.08, "isotope": "2H", "quadrupole_coupling_size_MHz": 0.226, "highest_NQR_line_MHz": 0.174}, "H6": {"Vzz_1e21_V_per_m2": 3.35, "asymmetry": 0.06, "isotope": "2H", "quadrupole_coupling_size_MHz": 0.231, "highest_NQR_line_MHz": 0.177}, "H7": {"Vzz_1e21_V_per_m2": 3.38, "asymmetry": 0.06, "isotope": "2H", "quadrupole_coupling_size_MHz": 0.234, "highest_NQR_line_MHz": 0.179}}}, "structure": {"cell": {"a": 5.18, "b": 7.979, "c": 15.908, "alpha": 94.11, "beta": 92.96, "gamma": 108.45}, "sites": [["Zn", "2i", 0.091, 0.4248, 0.1147], ["Zn", "2i", 0.1771, 1.0048, 0.892], ["Zn", "2i", 0.2145, 0.8348, 0.5401], ["Zn", "2i", 0.3852, 0.3643, 0.3702], ["P", "2i", 0.1788, 0.7581, 0.7267], ["P", "2i", 0.2141, 0.7974, 0.0516], ["P", "2i", 0.3696, 0.2421, 0.5621], ["O", "2i", 0.0164, 0.736, 0.6381], ["O", "2i", 0.0128, 0.6298, 0.081], ["O", "2i", 0.0333, 0.5966, 0.7727], ["O", "2i", 0.0637, 0.2096, 0.549], ["O", "2i", 0.15, 0.7939, 0.9539], ["O", "2i", 0.1769, 0.9632, 0.0967], ["O", "2i", 0.1804, 0.9338, 0.7732], ["O", "2i", 0.431, 0.0726, 0.585], ["O", "2i", 0.4725, 0.7654, 0.7123], ["O", "2i", 0.4884, 0.7087, 0.5221], ["O", "2i", 0.5014, 0.3859, 0.6337], ["O", "2i", 0.5087, 0.797, 0.0672], ["N", "2i", 0.171, 0.8496, 0.2783], ["N", "2i", 0.4551, 0.4005, 0.1104], ["H", "2i", 0.023, 0.9089, 0.2841], ["H", "2i", 0.0862, 0.7145, 0.2698], ["H", "2i", 0.2713, 0.8971, 0.2269], ["H", "2i", 0.3087, 0.8835, 0.3315], ["H", "2i", 0.3963, 0.4856, 0.9003], ["H", "2i", 0.4542, 0.3058, 0.0638], ["H", "2i", 0.4887, 0.6394, 0.834]], "relaxed_in": "r²SCAN", "starting_structure": "a calculated one from the Materials Project"}, "ground_state": {"method": "r²SCAN", "program": "dft", "energy_above_hull_meV_per_atom": 0, "magnetic_order": "none"}, "notes_on_the_results": {"notes": ["By Löwdin's projections, N1's p orbital along the axis of Vzz holds 1.43 electrons, and the two across it 1.39 each on average; N2's p orbital along the axis of Vzz holds 1.71 electrons, and the two across it 1.37 each on average. These counts move charge from anions to cations, so they compare only between sites with like neighbours, and to about 0.03 electron. In our tests such counts followed large changes of a gradient, but not always those of about 10%.", "Where the asymmetry is near 1, Vzz's sign and axis say little."]}, "run_times": {"this_property": ["r²SCAN single point with electric field gradients (56 atoms, 80 k-points): 33 s on 16 vCPUs (AMD EPYC).", "r²SCAN single point (56 atoms, 80 k-points): 63 s on 16 vCPUs (AMD EPYC).", "Together these used 26 vCPU-minutes."]}}